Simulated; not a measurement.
{"formula": "Cu2AgIn", "space_group": "Fm-3m", "property": "optical response and colour of a metal", "method": {"name": "r²SCAN", "program": "dft", "known_error": "In our tests on 21 metals, its reflectance near 633 nm missed the measured one by 4 percentage points in the median, but by 19 to 28 in copper, TiN and AuAl₂, and in an earlier test by 38 in VN."}, "notes": ["The spectrum is that of independent particles, without local fields or spin–orbit coupling. The free electrons' damping isn't calculated, but taken as 0.1 eV. The transitions between bands are smeared by 0.1 eV, and their lifetimes, which would smooth peaks and dips, are left out.", "A reflectance is a flat surface's at normal incidence, and the colour is that of its mirror reflection in daylight. They and ε are means over polarisations. The film is free-standing and has that mean ε, and the sunlight is AM1.5G. The sphere is far smaller than the wavelength, and a value for a range is a mean over photon energy. The dip is the lowest clear local minimum from 390 to 750 nm, and its place is only rough.", "r²SCAN puts the filled d bands of Cu and Ag too high, so any transitions from them begin too low, in a true metal by some tenths of an eV.", "The lowest plasmon is taken as the first energy at which ε₁ rises through zero with an ε₂ under 2, or under 5 if that zero is sharp. The strongest peak of energy loss can lie far higher."], "values": {"unscreened_plasma_energy_of_free_electrons_eV": 8.99, "lowest_plasmon_eV": 2.27, "interband_onset_eV": null, "width_of_clear_window_above_plasmon_eV": 0.0, "reflectance_percent": {"450 nm": 47, "550 nm": 27, "633 nm": 94, "650 nm": 94}, "permittivity_at_633_nm": {"ε1": -11, "ε2": 1.2}, "dip_in_reflectance": {"wavelength_nm": 540, "reflectance_percent": 20}, "interband_ε2": {"0.5 eV": 8.6, "0.75 eV": 2.3, "1 eV": 0.97, "1.25 eV": 0.53, "1.5 eV": 0.33, "2 eV": 0.17, "3 eV": 13, "5 eV": 3.9}, "plasmonic_quality_−ε1/ε2_at_633_nm": 8.5, "colour_CIELAB": {"L*": 79, "a*": 40, "b*": 10, "C*": 41}, "sunlight_absorbed_by_an_opaque_piece_percent": 20, "daylight_through_a_10_nm_film_percent": 68, "absorption_of_a_small_sphere_in_water_um2_per_um3": {"400 to 700 nm": 27, "700 to 1350 nm": 0.6}, "mean_interband_ε2_from_800_to_2500_nm": 1.7}, "structure": {"cell": {"a": 6.253}, "sites": [["Cu", "8c", 0.25, 0.25, 0.25], ["Ag", "4a", 0, 0, 0], ["In", "4b", 0.5, 0.5, 0.5]], "relaxed_in": "r²SCAN", "starting_structure": "a calculated one from the Alexandria database"}, "ground_state": {"method": "r²SCAN", "program": "dft", "energy_above_hull_meV_per_atom": 69, "magnetic_order": "none"}, "notes_on_the_results": {"notes": ["With the transitions between bands, the lowest plasmon lies at 2.27 eV, where the mean ε₁ rises through zero and ε₂, with the free electrons' part, is 2.6. With such a loss a zero counts only if its width is under a fifth of its energy, and this one's width is 0.15 eV, which depends on the assumed damping.", "Up to 8 eV, the mean ε₂ of the transitions between bands has a local peak of 13 at 2.9 eV. It is already over 1 at 0.3 eV, the lowest energy that is looked at, so no onset is given. But it falls under 1 higher up. Counting only energies below 5 eV, it stays there longest from 0.99 eV, and that stretch ends at 2.22 eV. It is over 1 at the plasmon, so no clear window, in which it would stay under 1, opens there.", "Between 0.5 and 5 eV, a small sphere of it in water absorbs with its most prominent peak at 2.17 eV, where its cross-section for each volume is 184 μm² per μm³ and ε is −3.8 + 1.2i. The sphere's plasmon needs ε₁ near −3.5 and a small ε₂."]}, "run_times": {"this_property": ["r²SCAN single point with independent-particle optics (4 atoms, 1,024 k-points, 56 bands, k·p interpolation between the k-points): 28 s on 4 vCPUs (Intel Xeon)."]}}